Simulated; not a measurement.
{"property": "XPS core-level shifts at a defect", "host": "bulk 2H-WSe₂", "formula": "WSe2", "space_group": "P6_3/mmc", "defect": "Re on a site of W", "symbol": "Re_W(+1)", "charge": 1, "series": ["Core-level shifts of the host's atoms around a guest on a site of W in bulk 2H-WSe₂"], "method": "Every value is calculated by DFT, and not measured, in the plane-wave PAW program VASP 6.6.1. The cell has 120 sites, on the measured lattice (Schutte et al., Journal of Solid State Chemistry, 1987, doi:10.1016/0022-4596(87)90057-0), with one mean-value k-point, a cutoff of 320 eV and the PAW files Re_pv, Se_GW and W_sv. The start is the lowest state of this charge in an earlier search of many sites, shapes and spins, in r²SCAN and HSE06. Its relaxation is in the meta-GGA r²SCAN, as a closed shell. That state's bonds, charges and core levels are used to choose at most three atoms, within 5.5 Å of the defect. On that structure, r²SCAN, the screened hybrid HSE06 and the GGA PBEsol give each one's binding energy as the difference of two total energies (ΔSCF), without and with a whole core hole. Its electron leaves the cell, the valence electrons relax, and the atoms and the other core electrons are held. The hole has no spin, and there is no spin–orbit coupling. Such an energy holds a constant of the PAW file, so only its shift is given, from a reference in the same supercell. Our own code aligns each cell with the perfect one by its far atoms' core levels, and takes out the potential of a charged defect's images, as Kumagai and Oba's point charges (Phys. Rev. B 89, 195205) in the crystal's calculated static permittivity. Bader charges are from critic2, with the smooth valence density summed in the whole density's basins, so they can differ from all-electron ones. The warm-ups start from neutral atoms' density, which in a charged cell draws a harmless warning from VASP's mixer (BRMIX).", "definitions": "A positive shift is to a higher binding energy. It's that between two peaks of one sample, with one Fermi level, in the limit of few defects. A defect that moves the Fermi level also moves all the peaks together, which isn't counted. A charged defect's own potential is counted, with no screening by free carriers or by a nearby defect of the other sign. The initial-state part is from the Kohn–Sham core level in the ground state, and the screening part is the rest, which is negative where the electrons screen the hole better than at the reference. The final state is the one that an SCF with a closed shell reached, and there are no satellites, widths or intensities. Few atoms lie beside a dilute defect, so a shift doesn't show that its peak could be seen. A small v is a vacancy.", "lab_check": "This method missed its lab check, whose mark was a mean miss of 25%. On 36 shifts of a host's atom with one or two known bonds changed, r²SCAN's mean miss was 0.63 eV, or 56% of the measured shifts' mean size (59% in HSE06 and 52% in PBEsol). Of the 34 that were measured at 0.3 eV or more, it gave 33 the right sign and 1 almost no shift, but it gave the smaller shift of Si–H in silicon the wrong sign. All are lines of O, C, Si, Ge or As, so no metal's line was checked, and none was measured at a lone defect in a bulk crystal. They are of the same bond at a surface, at an interface or in a film, where its strain, screening and charge differ. Our shift was too large in 13 of the 14 where our defect was charged (mostly O–H), and too small in 15 of the 22 where it was neutral. On 6 shifts between two forms of a guest, mostly in heavily doped or implanted samples, r²SCAN's mean miss was 2.55 eV (89%), with every sign right. Most of that miss is from two shifts in SiO₂ between forms of opposite charge, which it made about 2.5 times too large.", "known_error": "In our tests in r²SCAN, a cell about twice as large moved 35 shifts at 16 charged defects by a mean 0.02 eV (1.5% of their mean size) and at most 0.08, and 12 shifts at 6 neutral ones by a mean 0.04 eV (6%) and at most 0.15, at a deep defect in silicon. A cutoff of 600 eV with harder PAW files for the light elements moved 20 shifts by a mean 0.01 eV (0.7%). Like atoms' core levels in the perfect cells differ by up to 0.04 eV, and mostly by under 0.01, so a shift of under 0.1 eV means little. Searching 61 defects again, with three times the random moves, found a lower state at 7 of their 183 stable charges (4%).", "notes": ["Re's own line isn't given, as this defect is the reference for Re's other forms in this crystal."], "lines": [{"line": "Se 3d", "atom": "Se6", "which": "the Se whose bonds the defect changes most, or one of several such, which is on or near a site of its own, 2.5 Å from the nearest part of the defect", "neighbours_in_r²SCAN": "1 Re at 2.51 Å and 2 W at 2.52 Å", "Bader_charge_in_r²SCAN_e": -0.44, "against": "the line of Se in the perfect crystal", "shift_eV": {"r²SCAN": 0.58, "HSE06": 0.59, "PBEsol": 0.56}, "agreement_between_methods": "The three methods agree on the sign. They span 0.03 eV, or 5% of their mean size.", "parts_in_r²SCAN_eV": {"initial_state": 0.62, "screening": -0.04}, "alignment_and_images_included_in_r²SCAN_eV": 0.22, "reference_sites_in_r²SCAN": [{"neighbours": "3 W at 2.52 Å", "Bader_charge_e": -0.54}]}, {"line": "W 4f", "atom": "W12", "which": "of the W at and around the defect, the one with the largest initial-state shift, which is on or near a site of its own, 3.3 Å from the nearest part of the defect", "neighbours_in_r²SCAN": "6 Se at 2.52 to 2.53 Å", "Bader_charge_in_r²SCAN_e": 1.11, "against": "the line of W in the perfect crystal", "shift_eV": {"r²SCAN": 0.46, "HSE06": 0.47, "PBEsol": 0.43}, "agreement_between_methods": "The three methods agree on the sign. They span 0.04 eV, or 9% of their mean size.", "parts_in_r²SCAN_eV": {"initial_state": 0.46, "screening": 0.0}, "alignment_and_images_included_in_r²SCAN_eV": 0.21, "reference_sites_in_r²SCAN": [{"neighbours": "6 Se at 2.52 Å", "Bader_charge_e": 1.08}]}], "structure_in_r²SCAN": {"shape": "One Re lies on a 6-fold site of W, with 6 Se at 2.51 Å.", "largest_force_eV_per_Å": 0.01, "triplet_above_the_closed_shell_at_this_structure_and_k_point_eV": 1.28, "nearest_and_most_shifted_atoms": {"columns": "atom, x, y and z (Å from the defect's middle), Bader charge (e), and initial-state shift (eV; Se 3d and W 4f) from its own site in the perfect crystal, or for one of the defect's own atoms from its reference", "rows": ["Re1 0.000 0.000 0.000 +0.58 –", "Se2 1.629 0.940 -1.658 -0.44 +0.62", "Se3 -1.629 0.941 1.658 -0.44 +0.62", "Se4 1.629 0.941 1.658 -0.44 +0.62", "Se5 0.000 -1.881 -1.658 -0.44 +0.62", "Se6 0.001 -1.881 1.658 -0.44 +0.62", "Se7 -1.629 0.942 -1.658 -0.44 +0.62", "W8 -3.279 0.003 0.000 +1.11 +0.46", "W9 -1.637 -2.841 0.000 +1.11 +0.46", "W10 3.279 0.003 0.000 +1.11 +0.46", "W11 1.642 2.839 0.000 +1.11 +0.46", "W12 1.639 -2.841 0.000 +1.11 +0.46", "W13 -1.641 2.840 0.000 +1.11 +0.46", "Se14 -3.280 -1.894 1.671 -0.53 +0.36", "Se15 3.281 -1.894 -1.670 -0.53 +0.36", "Se16 -3.281 -1.894 -1.670 -0.53 +0.36"]}, "primitive_cell_Å": ["3.2820 0.0000 0.0000", "-1.6410 2.8423 0.0000", "0.0000 0.0000 12.9600"], "supercell_matrix": [[0, -4, 0], [1, 0, 1], [-5, -3, 0]], "nearest_image_Å": 13.1}, "run_times": ["r²SCAN relaxation in VASP, with core levels and a triplet's single point (120 atoms): 576 s on 16 vCPUs (AMD EPYC).", "r²SCAN relaxation of the perfect cell in VASP, with core levels (120 atoms): 341 s on 16 vCPUs (AMD EPYC).", "r²SCAN single point in VASP, and its Bader charges in critic2, 2 runs (120 atoms): 173 to 231 s each on 16 vCPUs (Intel Xeon).", "r²SCAN single points without a core hole and with each, in VASP, from a semilocal warm-up, 3 runs (120 atoms): 311 to 722 s each on 16 vCPUs (AMD EPYC).", "HSE06 single point without a core hole, in VASP, from a semilocal warm-up, 2 runs (120 atoms): 1,001 to 1,504 s each on 16 vCPUs (AMD EPYC).", "HSE06 single point with a core hole, in VASP, from a semilocal warm-up, 4 runs (120 atoms): 876 to 1,196 s each on 16 vCPUs (AMD EPYC).", "PBEsol single points without a core hole and with each, in VASP, from a semilocal warm-up, 3 runs (120 atoms): 219 to 375 s each on 16 vCPUs (AMD EPYC, Intel Xeon).", "PBEsol single point without a core hole, in VASP, from a semilocal warm-up (120 atoms): 109 s on 16 vCPUs (AMD EPYC)."]}